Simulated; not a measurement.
{"formula": "CaMo2O(PO4)2", "space_group": "Pnma", "property": "band gap", "method": {"name": "HSE06, without phonons or spin–orbit coupling", "program": "dft", "known_error": "In our one test on a magnet of a 4d or 5d metal HSE06's gap was about 2 eV wider than the measured one, and in 44 magnetic insulators of 3d metals it missed by 0.7 eV on average."}, "notes": ["Excitations within a partly filled d shell can absorb light far below this gap.", "An atomic sphere holds only a third to three quarters of a 4d or 5d ion's spin.", "Coordinates of k are in the reciprocal axes of the conventional cell.", "The remaining notes are on the crystal's structure and ground state.", "The gap in r²SCAN+U may be too narrow, but a U on Mo or W can also open a gap in a crystal that is really a metal.", "r²SCAN+U can choose the wrong magnetic order, or give one to a crystal that really has none."], "caution": "Some of these results are doubtful; see the notes after them.", "values": {"band_gap_eV": 2.85, "gap_type": "direct", "valence_top_at": "zone-boundary point k = (0.5, 0, 0)", "conduction_bottom_at": "zone-boundary point k = (0.5, 0, 0)", "least_direct_gap_eV": 2.85, "sizes_of_the_largest_moments_within_atomic_spheres_μB": {"Mo": 1.7}}, "structure": {"cell": {"a": 14.896, "b": 6.663, "c": 7.229}, "sites": [["Ca", "4c", 0.2186, 0.25, 0.0979], ["Mo", "4a", 0, 0, 0], ["Mo", "4c", 0.1229, 0.25, 0.6357], ["P", "4c", 0.3089, 0.25, 0.5977], ["P", "4c", 0.4262, 0.25, 0.1249], ["O", "4c", 0.0634, 0.25, 0.8862], ["O", "4c", 0.2396, 0.25, 0.4371], ["O", "4c", 0.2496, 0.25, 0.7738], ["O", "4c", 0.4799, 0.25, 0.312], ["O", "4c", 0.4914, 0.25, 0.9668], ["O", "8d", 0.1339, 0.5582, 0.0961], ["O", "8d", 0.1375, 0.5685, 0.6238]], "relaxed_in": "r²SCAN+U (U = 2.7 eV on Mo)", "starting_structure": "a calculated one from the Alexandria database"}, "ground_state": {"method": "r²SCAN+U", "program": "dft", "energy_above_hull_meV_per_atom": 0, "band_gap_eV": 3.15, "magnetic_order": "antiferromagnetic"}, "notes_on_the_results": {"notes": ["HSE06 can hold up moments and open a false gap in a compound of a 4d or 5d metal that is really a metal, as many ruthenates and molybdates are.", "The remaining notes are on the crystal's structure and ground state.", "In rougher runs, whose k-points may differ, another magnetic order lies only 2.3 meV per Mo above the one that is given, and has a gap in r²SCAN+U that is about 0.4 eV wider.", "A U works against bonds between atoms of Mo or W, and favours moments in their place. In this crystal, atoms of Mo or W have moments, and their polyhedra share edges or faces. Not all such neighbours really bond. But if these do, their moments, their couplings and the gap may be false, and a form with shorter bonds may be more stable. An oxide may also seem much more stable than it is: of 36 with such moments, the U lowered the energy above the hull in 28, and by over 100 meV per atom in 11."]}, "run_times": {"this_property": ["HSE06 single point with band energies (56 atoms, 8 k-points, bands at 2 k-points, spin-polarised): 93 s on 32 vCPUs (Intel Xeon).", "PBEsol+U single point (56 atoms, 4 k-points, spin-polarised): 46 s on 4 vCPUs (Intel Xeon).", "HSE06 single point (56 atoms, 8 k-points, spin-polarised): 1.9 min on 32 vCPUs (Intel Xeon).", "Together these used 1.9 vCPU-hours."]}}